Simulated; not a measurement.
{"fragment": "AlH2", "formula": "AlH2", "face": "D0₂₃-ZrAl₃(110)", "about": "Part of a network of reactions for the thermal atomic layer deposition of ZrAl3 on itself. The slab was cut from the crystal at rev-vdW-DF2's lattice (a = 4.007, c = 17.296 Å), and is 8.6 Å thick, with its lowest 57% of atoms held and Al outermost. In rev-vdW-DF2 it had the lowest surface energy of 26 endings of 5 low-index faces that aren't polar, each in its smallest cell, at chemical potentials midway between those of the film's equilibria with its two neighbouring solids. In rev-vdW-DF2's tests of this slab with Cl, CO and an adatom, a finer k-mesh than the energies' moved an energy of adsorption by up to 0.03 eV (1.9%), a wider cell (where the site was the same) by 0.01 eV (0.7%), and more held layers by 0.05 eV (3.6%), where the percentages are of those energies' mean size. The film is taken to be this form of the crystal, though it may grow in another, or be amorphous.", "method": "Plane-wave PAW DFT. rev-vdW-DF2 made the structures and vibrations, from starts that learned potentials proposed, and r²SCAN+rVV10, optB88-vdW and RPBE are single points on those structures. optB88-vdW is close kin to rev-vdW-DF2, so their agreement shows little, and RPBE has no dispersion, so it binds large fragments too weakly. A star marks what is adsorbed. Each fragment is alone in its cell on a clean face, where a film that grows is crowded and rough. Energies are electronic, with no zero-point energy unless they say so. The slab is Al66Zr18, with its lowest 48 atoms held, in a cell of 1.47 nm² by 25 Å, with a dipole correction. Its k-mesh is 2×2 shifted for structures and 3×3 shifted for energies, which are extrapolated from a Gaussian smearing of 0.2 eV. Each energy had a search for lower electronic states. rev-vdW-DF2's also tested for a magnet, and the other methods have spin only where it found one. Free molecules and solids were relaxed in rev-vdW-DF2 too, in cells and meshes of their own, and each method has one cutoff for them and the slab. Atoms count as bonded within 1.22 times the sum of their covalent radii plus 0.1 Å, and hollows of different stacking aren't told apart. Wavenumbers are with the slab held still, so by the reduced mass the stretch of a bond to one of its atoms is too low, by up to about half where that atom is much the lighter.", "search": "The learned potential PET-MAD relaxed 32 starts, which were made by docking it at random sites. It then tried 16 changes to the lowest. Another learned potential relaxed 96 more starts. DFT relaxed 4 of the proposed structures.", "known_errors": ["Against 9 binding energies of H, O and small molecules on Ru, Rh and Ir, derived from measurements, the mean absolute error was 0.33 eV (29% of the mean size) in rev-vdW-DF2, 0.49 (43%) in r²SCAN+rVV10, 0.33 (29%) in optB88-vdW and 0.29 (25%) in RPBE. In rev-vdW-DF2, all of them were too strong. RPBE's error is mostly that of NH₃ and two alkanes, which it binds too weakly or not at all. In rev-vdW-DF2, 7 differences between them of over 0.2 eV (0.61 on average) were 25% off, and 100% had the right sign. So rev-vdW-DF2 missed our pass mark (0.2 eV and 25%, with differences under 50% off and 85% right in sign). Trends between faces are barely tested. No measured case had a halogen, a precursor or a large ligand, or was on Mo or a compound.", "In all 26 whole reactions that were checked against tabulated enthalpies (of metal halides, carbonyls and RuO₄), all four methods put the way from the gaseous precursor to the film too far uphill, by a mean 1.6 to 1.9 eV a molecule (47% to 57% of the mean size). Their spread doesn't show this error, and how it's shared among the steps is unknown.", "A random 75 early fragments were searched again, about three times as hard and from another seed. In rev-vdW-DF2 that found a state over 0.1 eV lower (3% of a mean formation energy) in 6 of them, by at most 0.8 eV. The larger ones among them had had about 50 to 65 starts on PET-MAD, where later ones have 112."], "first_starts_that_became_something_else_on_PET-MAD": {"Al* + 2 H*": 1, "AlH* + H*": 1}, "formation_energy_eV": {"reaction": "Al(solid) + H2(g) → AlH2*", "rev-vdW-DF2": -0.35, "r²SCAN+rVV10": -0.38, "optB88-vdW": -0.42, "RPBE": -0.18, "range": "0.24 eV, 72% of their mean size (0.07 eV without RPBE)", "signs": "agree"}, "in_rev-vdW-DF2": {"bonded": "Al to 3 Al and 1 Zr; H to 1 Al", "bonds_to_the_slab_Å": {"Al1–Al(s)": [2.66, 2.9, 3.06], "Al1–Zr(s)": [2.78], "H2–Al(s)": [1.73]}, "own_bonds_Å": {"Al1–H2": 1.84, "Al1–H3": 1.6}, "bader_charge_e": -0.62, "bader_charges_e": {"Al1": 0.93, "H2": -0.86, "H3": -0.69}, "work_function_eV": {"clean": 4.21, "with_it": 4.38}, "d_band_centre_of_the_bonded_atoms_when_clean_eV": 1.24, "largest_move_of_a_slab_atom_Å": 0.13, "wavenumbers_cm-1": "98 177 257 329 451 529 984 1356 1836", "poses_and_their_eV_above_it_on_the_structures_mesh": [["Al to 3 Al and 1 Zr; H to 1 Al", 0.0], ["Al to 4 Al; H to 1 Al", 0.39], ["Al to 5 Al; H to 1 Al (×2)", 0.42]], "structure_Å": "Al1 0.00 0.00 1.26; H2 -0.15 1.79 1.69; H3 0.10 -0.58 2.75; Zr(s) -0.09 -0.21 -1.50; Al(s) -0.61 2.32 0.11; Al(s) -2.60 0.25 0.01; Al(s) 2.53 -0.75 -0.29"}, "run_times": ["a search for a fragment's poses with the learned potential PET-MAD (87 atoms): 122 s on 16 vCPUs (Intel Xeon).", "relaxations with a learned potential, and not DFT (87 atoms): 18 s on one shared H100.", "rev-vdW-DF2 relaxation of a slab, 5 runs (84 to 87 atoms): 34 to 134 s each on 16 vCPUs (AMD EPYC, Intel Xeon).", "rev-vdW-DF2 single point on a slab, with a search for lower electronic states, 3 runs (84 to 87 atoms): 63 to 272 s each on 16 vCPUs (AMD EPYC, Intel Xeon).", "r²SCAN+rVV10 single point on a slab, with a search for lower electronic states, 2 runs (84 to 87 atoms): 99 to 206 s each on 16 vCPUs (AMD EPYC, Intel Xeon).", "optB88-vdW single point on a slab, with a search for lower electronic states, 2 runs (84 to 87 atoms): 48 to 56 s each on 16 vCPUs (AMD EPYC, Intel Xeon).", "RPBE single point on a slab, with a search for lower electronic states, 2 runs (84 to 87 atoms): 31 to 54 s each on 16 vCPUs (AMD EPYC, Intel Xeon).", "rev-vdW-DF2 force constants of an adsorbate by finite differences in the DFT code (87 atoms): 164 s on 16 vCPUs (AMD EPYC)."]}